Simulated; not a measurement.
{"formula": "Y4PI5", "space_group": "C2/m", "property": "Bader charges", "method": {"name": "r²SCAN+rVV10, with Bader's analysis of the density", "program": "our DFT code", "known_error": "In our tests on over 100 crystals, our DFT code's and VASP's mean charges of an element differed by 0.01 e in the median, and by about 0.3 e at most, in perchlorates, where our DFT code's match a calculation with all the electrons."}, "notes": ["A Bader charge is not an oxidation state: in a salt it's usually smaller, and in an alloy it also counts how the atoms share the space.", "Our own script averages the atoms' charges, and gives any maximum of the density on a bond between two like atoms of a non-metal or metalloid to those atoms.", "Electrons between the atoms, as in an electride, count as an atom's unless the density has a maximum there.", "The values leave out spin–orbit coupling."], "structure": {"cell": {"a": 18.702, "b": 4.113, "c": 8.59, "beta": 103.13}, "sites": [["Y", "4i", 0.1443, 0, 0.0731], ["Y", "4i", 0.5, 0, 0.2064], ["P", "2a", 0, 0, 0], ["I", "2c", 0, 0, 0.5], ["I", "4i", 0.3283, 0, 0.1781], ["I", "4i", 0.3319, 0, 0.6554]], "relaxed_in": "r²SCAN+rVV10", "starting_structure": "a calculated one from the Alexandria database"}, "values": {"mean_charges_e": {"Y": 1.62, "P": -2.5, "I": -0.79}, "mean_basin_volumes_Å3": {"Y": 17.2, "P": 32.0, "I": 44.2}}, "ground_state": {"method": "r²SCAN+rVV10", "program": "our DFT code", "energy_above_hull_meV_per_atom": 6, "magnetic_order": "none"}, "run_times": {"this_property": ["Our DFT code, r²SCAN+rVV10 single point with Bader charges (10 atoms, 288 k-points): 20 s on 16 vCPUs (AMD EPYC)."]}}